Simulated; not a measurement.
{"formula": "V14WFe", "space_group": "Cmmm", "property": "electric field gradients and quadrupole couplings", "method": {"name": "r²SCAN", "program": "dft", "known_error": "In our tests on 74 crystals, none a known magnet or with a U, 83 quadrupole couplings lay typically 10% from the measured ones, but small ones can be far off, and in four salts with nearly degenerate d orbitals Fe's Mössbauer splittings were mostly 1.6 to 3 times too large."}, "notes": ["The gradients are for atoms at rest. Vzz is the tensor's principal value of largest size. A coupling is the size of eQVzz/h, for the isotope's tabulated quadrupole moment Q (Stone, IAEA, INDC(NDS)-0833, 2021). A site's number counts its element's sites in the structure's order.", "Spin–orbit coupling is left out, which can move the gradients at and beside W. In our tests it moved some heavy elements' by next to nothing, and Bi's in Bi₂Se₃ by over half.", "We haven't compared a gradient at W with measurement, so the known error doesn't cover it.", "The gradients are those of the magnetic state, whose order, uneven filling of the orbitals or slight distortion can give a site a gradient or an asymmetry that the structure's symmetry forbids. Where it makes a site's atoms differ, the largest is given. An NQR line leaves out the hyperfine field of that order, which would split it.", "The remaining notes are on the crystal's structure and ground state.", "r²SCAN puts the magnetic metals Cr, Fe and Co too low in energy beside many of their compounds, so one that has been made can seem unstable, most of all where that element is among its competing phases.", "r²SCAN can give a metal moments that are too large, or that the real one lacks, and can choose the wrong order."], "caution": "Some of these results are doubtful; see the notes after them.", "values": {"sites": {"V1": {"Vzz_1e21_V_per_m2": 0.28, "asymmetry": 0.28, "Vzz_axis": "along a", "isotope": "51V", "quadrupole_coupling_size_MHz": 0.357, "highest_NQR_line_MHz": 0.076}, "V2": {"Vzz_1e21_V_per_m2": 0.65, "asymmetry": 0.63, "Vzz_axis": "along c", "isotope": "51V", "quadrupole_coupling_size_MHz": 0.814, "highest_NQR_line_MHz": 0.167}, "V3": {"Vzz_1e21_V_per_m2": -0.57, "asymmetry": 0.97, "isotope": "51V", "quadrupole_coupling_size_MHz": 0.716, "highest_NQR_line_MHz": 0.138}, "V4": {"Vzz_1e21_V_per_m2": -1.69, "asymmetry": 0.51, "Vzz_axis": "towards a neighbouring W", "isotope": "51V", "quadrupole_coupling_size_MHz": 2.12, "highest_NQR_line_MHz": 0.442}, "V5": {"Vzz_1e21_V_per_m2": 1.62, "asymmetry": 0.23, "Vzz_axis": "at 52° to its shortest bond (to V)", "isotope": "51V", "quadrupole_coupling_size_MHz": 2.03, "highest_NQR_line_MHz": 0.433}, "V6": {"Vzz_1e21_V_per_m2": -0.94, "asymmetry": 0.05, "Vzz_axis": "along its bonds to V and W", "isotope": "51V", "quadrupole_coupling_size_MHz": 1.18, "highest_NQR_line_MHz": 0.253}, "W": {"Vzz_1e21_V_per_m2": 11.4, "asymmetry": 0.22}, "Fe": {"Vzz_1e21_V_per_m2": 0.57, "asymmetry": 0.6}}}, "structure": {"cell": {"a": 5.965, "b": 8.486, "c": 8.391}, "sites": [["V", "2a", 0, 0, 0], ["V", "2b", 0.5, 0, 0], ["V", "4e", 0.25, 0.25, 0], ["V", "4f", 0.25, 0.25, 0.5], ["V", "8n", 0, 0.2504, 0.245], ["V", "8o", 0.2469, 0, 0.2503], ["W", "2c", 0.5, 0, 0.5], ["Fe", "2d", 0, 0, 0.5]], "relaxed_in": "r²SCAN", "starting_structure": "a calculated one from the Alexandria database"}, "ground_state": {"method": "r²SCAN", "program": "dft", "energy_above_hull_meV_per_atom": 17, "magnetic_order": "ferrimagnetic"}, "notes_on_the_results": {"notes": ["At V1, a coarser mesh of k-points changes the gradient by 5%.", "By Löwdin's projections, V4's d orbitals hold 3.98 electrons, and dxy + dx²−y² − (dxz + dyz)/2 − dz² is −0.07, with z along the axis of Vzz; V5's d orbitals hold 4.04 electrons, and dxy + dx²−y² − (dxz + dyz)/2 − dz² is +0.01, with z along the axis of Vzz; V6's d orbitals hold 4.02 electrons, and dxy + dx²−y² − (dxz + dyz)/2 − dz² is −0.06, with z along the axis of Vzz. These counts move charge from anions to cations, so they compare only between sites with like neighbours, and to about 0.03 electron. A positive imbalance makes Vzz more positive, but uneven p orbitals, which aren't counted, often outweigh it.", "At W and Fe, a coarser mesh of k-points may change the gradient by up to a quarter, or by 0.04 × 10²¹ V/m² where it is small.", "Where the asymmetry is near 1, Vzz's sign and axis say little."]}, "run_times": {"this_property": ["r²SCAN single point with electric field gradients, 2 runs (16 atoms, spin-polarised): 99 s (420 k-points) and 2.2 min (1,008 k-points) on 16 vCPUs (AMD EPYC).", "r²SCAN single point (16 atoms, 968 k-points, spin-polarised): 2.7 min on 16 vCPUs (AMD EPYC).", "Together these used 1.8 vCPU-hours."]}}